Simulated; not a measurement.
{"formula": "LaWN3", "space_group": "Amm2", "property": "electric field gradients and quadrupole couplings", "method": {"name": "r²SCAN", "program": "dft", "known_error": "In our tests on 74 crystals, 83 quadrupole couplings of various elements lay typically 10% from the measured ones, and within 25% four times in five, though small ones can be far off."}, "notes": ["The gradients are for atoms at rest. Vzz is the tensor's principal value of largest size. A coupling is the size of eQVzz/h, for the isotope's tabulated quadrupole moment Q (Stone, IAEA, INDC(NDS)-0833, 2021). A site's number counts its element's sites in the structure's order.", "Spin–orbit coupling is left out, which can move the gradients at and beside W. In our tests it moved some heavy elements' by next to nothing, and Bi's in Bi₂Se₃ by over half.", "We haven't compared a gradient at W with measurement, so the known error doesn't cover it."], "caution": "Some of these results are doubtful; see the notes after them.", "structure": {"cell": {"a": 3.941, "b": 7.826, "c": 8.579}, "sites": [["La", "2a", 0, 0, 0], ["La", "2a", 0, 0, 0.4813], ["W", "4e", 0.5, 0.2434, 0.7283], ["N", "2b", 0.5, 0, 0.215], ["N", "2b", 0.5, 0, 0.6547], ["N", "4d", 0, 0.2458, 0.685], ["N", "4e", 0.5, 0.2177, 0.9365]], "relaxed_in": "r²SCAN", "starting_structure": "a calculated one from the Materials Project"}, "values": {"sites": {"La1": {"Vzz_1e21_V_per_m2": 12.6, "asymmetry": 0.03, "isotope": "139La", "quadrupole_coupling_size_MHz": 62.9, "highest_NQR_line_MHz": 13.5}, "La2": {"Vzz_1e21_V_per_m2": 6.85, "asymmetry": 0.75, "isotope": "139La", "quadrupole_coupling_size_MHz": 34.1, "highest_NQR_line_MHz": 6.87}, "W": {"Vzz_1e21_V_per_m2": 28.0, "asymmetry": 0.0}, "N1": {"Vzz_1e21_V_per_m2": -0.5, "asymmetry": 0.79, "Vzz_axis": "along c", "isotope": "14N", "quadrupole_coupling_size_MHz": 0.246, "highest_NQR_line_MHz": 0.233}, "N2": {"Vzz_1e21_V_per_m2": -1.22, "asymmetry": 0.65, "Vzz_axis": "along c", "isotope": "14N", "quadrupole_coupling_size_MHz": 0.602, "highest_NQR_line_MHz": 0.55}, "N3": {"Vzz_1e21_V_per_m2": -0.76, "asymmetry": 0.05, "Vzz_axis": "at 79° to its shortest bond (to W)", "isotope": "14N", "quadrupole_coupling_size_MHz": 0.373, "highest_NQR_line_MHz": 0.285}, "N4": {"Vzz_1e21_V_per_m2": -2.66, "asymmetry": 0.06, "Vzz_axis": "towards a neighbouring W", "isotope": "14N", "quadrupole_coupling_size_MHz": 1.31, "highest_NQR_line_MHz": 1.01}}}, "ground_state": {"method": "r²SCAN", "program": "dft", "energy_above_hull_meV_per_atom": 15, "magnetic_order": "none"}, "notes_on_the_results": {"notes": ["By Löwdin's projections, N2's p orbital along the axis of Vzz holds 1.46 electrons, and the two across it 1.37 each on average; N3's p orbital along the axis of Vzz holds 1.44 electrons, and the two across it 1.38 each on average; N4's p orbital along the axis of Vzz holds 1.40 electrons, and the two across it 1.34 each on average. These counts move charge from anions to cations, so they compare only between sites with like neighbours, and to about 0.03 electron. In our tests an imbalance of under 0.2 electron followed the gradient poorly.", "At La1, La2 and W, a coarser mesh of k-points may change the gradient by up to a quarter, or by 0.04 × 10²¹ V/m² where it is small.", "The remaining notes are on the crystal's structure and ground state.", "The crystal lies 15 meV per atom above another structure of this formula, one from the Materials Project in space group R3c.", "The ground state's bands, in r²SCAN, touch or overlap only slightly, and that functional can close a real gap."]}, "run_times": {"this_property": ["r²SCAN single point with electric field gradients, 2 runs (10 atoms): 21 s (1,408 k-points) and 29 s (2,940 k-points) on 16 vCPUs (AMD EPYC).", "r²SCAN single point (10 atoms, 686 k-points): 50 s on 4 vCPUs (AMD EPYC).", "Together these used 17 vCPU-minutes."]}}